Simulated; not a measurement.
{"formula": "K7SrBi2B15O30", "space_group": "R32", "property": "relaxed structure and formation energy", "method": {"name": "r²SCAN", "program": "our DFT code", "known_error": "On oxides and halides in our tests, it missed measured formation enthalpies by 0.07 eV per atom and volumes by 1% on average. Its competing phases and elements may have used any of our builds. Put on one zero, their energies agreed within 0.13 meV per atom in nine of ten, but about one magnetic run in fifty ended in another state."}, "notes": ["A learned potential took the relaxation's first steps, and DFT finished it. No distortion of lower symmetry was looked for, except any that an order of spins or orbitals brings, so the crystal may be unstable against one.", "The values with spin–orbit coupling rest on a further run, with no atom moved. All the others leave it out. In our tests on six compounds, our DFT code and VASP differed by 0.01 eV per atom on average in the coupling's effect on the formation energy.", "The hull is built from a list of measured and predicted phases of these elements, in the same method. Most of those were relaxed by a learned potential and then loosely by DFT, which in a few left the potential's cell as it was.", "Without spin–orbit coupling, which lowers free atoms of Tl, Pb, Bi and Po, the cohesive energy is too high.", "A label such as K1 counts that element's sites, in the structure's order.", "Our list of phases has no other structure of this formula, so none was compared.", "With spin–orbit coupling a gap in r²SCAN is usually too narrow, so it needn't be nearer the real one than the gap without."], "caution": "Some of these results are doubtful; see the notes after them.", "structure": {"cell": {"a": 13.381, "c": 15.277}, "sites": [["K", "3a", 0, 0, 0], ["K", "9d", 0.5103, 0, 0], ["K", "9e", 0.5272, 0, 0.5], ["Sr", "3b", 0, 0, 0.5], ["Bi", "6c", 0, 0, 0.2659], ["B", "9d", 0.2496, 0, 0], ["B", "18f", 0.0831, 0.5229, 0.2828], ["B", "18f", 0.0966, 0.5332, 0.8008], ["O", "18f", 0.0104, 0.1897, 0.0776], ["O", "18f", 0.0199, 0.5202, 0.2092], ["O", "18f", 0.0316, 0.4359, 0.344], ["O", "18f", 0.0553, 0.9129, 0.6243], ["O", "18f", 0.0575, 0.8797, 0.1973]], "relaxed_in": "r²SCAN", "before_relaxation": {"source": "a measured one from the Crystallography Open Database", "space_group": "R32", "cell": {"a": 13.251, "c": 15.288}, "sites": [["K", "3a", 0, 0, 0], ["K", "9d", 0.5115, 0, 0], ["K", "9e", 0.5314, 0, 0.5], ["Sr", "3b", 0, 0, 0.5], ["Bi", "6c", 0, 0, 0.2679], ["B", "9d", 0.2514, 0, 0], ["B", "18f", 0.0807, 0.527, 0.2839], ["B", "18f", 0.1012, 0.5373, 0.7986], ["O", "18f", 0.0085, 0.1889, 0.0779], ["O", "18f", 0.014, 0.5239, 0.2129], ["O", "18f", 0.032, 0.4355, 0.3427], ["O", "18f", 0.052, 0.908, 0.6223], ["O", "18f", 0.0578, 0.8833, 0.1967]]}}, "values": {"formation_energy_eV_per_atom": -2.48, "energy_above_hull_meV_per_atom": 11, "cohesive_energy_eV_per_atom": 5.94, "band_gap_eV": 3.9, "gap_is_direct": false, "least_direct_gap_eV": 4.36, "density_g_per_cm3": 2.99, "volume_Å3_per_atom": 14.36, "magnetic_order": "none", "formation_energy_with_spin_orbit_eV_per_atom": -2.46, "band_gap_with_spin_orbit_eV": 3.66, "least_direct_gap_with_spin_orbit_eV": 3.66, "dimensions_of_bonding": 3, "is_polar": false, "nearest_neighbours_Å": {"B–O": 1.34, "Bi–O": 2.35, "Sr–O": 2.52, "K–O": 2.74}, "neighbours": {"K1": "6 O at 2.74 Å", "K2": "8 O at 2.77 to 3.20 Å [2 more O at 3.69 Å]", "K3": "6 O (2 at 2.79, 2 at 2.80 and 2 at 2.82 Å)", "Sr": "6 O at 2.52 Å", "Bi": "6 O (3 at 2.35 and 3 at 2.36 Å) [BiO₆ octahedron, angles 75 to 102°]", "B1": "4 O (2 at 1.47 and 2 at 1.48 Å)", "B2 and B3": "3 O at 1.34 to 1.40 Å", "O1 and O3": "2 B at 1.38 to 1.48 Å (124° apart) and 2 K at 2.74 to 2.89 Å", "O2": "2 B at 1.40 Å (122° apart) and 1 K at 3.20 Å", "O4": "1 B at 1.34 Å, 1 Bi at 2.36 Å, 1 Sr at 2.52 Å and 1 K at 3.16 Å", "O5": "1 B at 1.34 Å, 1 Bi at 2.35 Å (B–O–Bi 133°) and 2 K at 2.77 and 2.79 Å"}, "shortest_distances_of_other_pairs_Å": {"K–B": 3.26, "Sr–Bi": 3.58}, "lowest_mixture_of_other_formulas": [{"formula": "K2B4O7", "space_group": "P-1", "share_of_atoms": 0.709, "formation_energy_eV_per_atom": -2.569, "structure_is_from": "the Materials Project"}, {"formula": "SrBi2O(BO3)2", "space_group": "P6_3/m", "share_of_atoms": 0.218, "formation_energy_eV_per_atom": -2.243, "structure_is_from": "the Materials Project"}, {"formula": "KBO2", "space_group": "R-3c", "share_of_atoms": 0.073, "formation_energy_eV_per_atom": -2.467, "structure_is_from": "the Materials Project"}], "energy_above_that_mixture_meV_per_atom": 11}, "measured": ["Measured at an unlisted temperature: a = 13.251 Å and c = 15.288 Å (Mutailipu et al., Journal of the American Chemical Society, 2017; COD 4126817). The relaxed volume is 1.9% larger. In the measured cell, the relaxed fractional coordinates put every atom within 0.13 Å of its measured place.", "Measured: volume 14.09 Å³/atom (296 K, diffraction)."], "notes_on_the_results": {"notes": ["Through its 6 O, Sr shares faces with 2 Bi, and corners with 6 B. Through its 6 O, Bi shares a face with 1 Sr, and corners with 6 B. Through its 4 O, B1 shares corners with 4 B (B–O–B 124°). Through its 3 O, B2 shares corners with 1 Sr, 1 Bi and 2 B (B–O–B 122 to 124°). Through its 3 O, B3 shares corners with 1 Bi and 2 B (B–O–B 122 to 124°). That count leaves out K.", "The formation energy is relative to bcc K, fcc Sr (ferromagnetic in r²SCAN, unlike the real metal; the moments lower that metal by about 8 meV per Sr atom), rhombohedral Bi, α-rhombohedral B and O₂ molecules.", "The relaxed crystal is itself among the listed phases, and the Materials Project or the COD lists a sample in its space group.", "No moments survive from a start with parallel spins.", "The band gap is indirect, from the zone-boundary point k = (0, 1, 0.5) to Γ. The least direct gap lies at Γ. Here k is in the reciprocal axes of the conventional cell.", "Its band edges weren't searched for again with spin–orbit coupling, so its gap with that may be too wide.", "Without spin–orbit coupling, a wide gap in r²SCAN of an oxide of Bi is typically within about 10% of the measured edge of absorption."]}, "run_times": {"relaxation_and_ground_state": ["The learned potential PET-MAD, first guess at the structure, which DFT may not use (55 atoms): 27 s on 4 vCPUs (AMD EPYC).", "Our DFT code, r²SCAN single point, 3 runs (55 atoms): from 14 s (3×3×3 k-mesh) to 22 s (54 k-points) on 16 vCPUs (AMD EPYC), summing to 58 s.", "Our DFT code, r²SCAN relaxation (55 atoms, 3×3×3 k-mesh, 7 steps): 27 s on 16 vCPUs (AMD EPYC).", "Our DFT code, r²SCAN single point with band energies, 2 runs (55 atoms, 3×3×3 k-mesh): 21 s (bands at 13 k-points) and 33 s (bands at 24 k-points) on 16 vCPUs (AMD EPYC).", "Our DFT code, r²SCAN+SOC single point with band energies (55 atoms, 3×3×3 k-mesh, bands at 9 k-points): 75 s on 16 vCPUs (AMD EPYC).", "Together these used 59 vCPU-minutes."]}}